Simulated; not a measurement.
{"what": "The passage of one Na atom through graphene with no defect, at 2% biaxial tension.", "series": ["Metals through graphene with no defect, at 2% biaxial tension (the metal changes)", "Na through graphene with no defect, under biaxial tension (the strain changes)"], "method": "Plane-wave PAW DFT in our DFT code, with a smooth cutoff about 390 eV, Gaussian smearing of 0.05 eV, a dipole correction and a search for lower electronic states at each minimum and top. Structures, and every value that names no other method, are from r²SCAN+rVV10 on a shifted 2×2 k-mesh, at its own lattice constant. The values of HSE06+rVV10, rev-vdW-DF2, RPBE are single points at those structures, and not their own minima or saddles. HSE06's rVV10 has our DFT code's own fitted damping. RPBE has no dispersion. Each value under energies includes the change that r²SCAN+rVV10 gave on a shifted 4×4 k-mesh. The periodic cell is neutral, with one guest, and the sheet free-standing, with no substrate, metal film or field. Energies are static, with no zero-point or thermal terms, and with collinear spin and no spin–orbit coupling.", "search": "The learned potential PET-MAD-S 1.6 proposed the structures: it dropped the atom on up to ten spots of each face (or of one, where they're alike) and put it at 16 random places in the sheet, all within 2.3 Å of the cell's middle, and relaxed 13 ways through, of which 1 had its minima relaxed in DFT. The minima and tops given here were then relaxed in r²SCAN+rVV10, with every atom free and the cell fixed, the tops by a climbing elastic band. The atom was also dropped on any of the usual sites that those lacked in r²SCAN+rVV10 itself. The path is the lowest over all those hops, which may be joined through copies by symmetry. Hops that looked far lower than the highest weren't climbed. No path was tried on which the atom stays behind in place of one of the sheet's, so a lower route may exist.", "lab_check": "The barriers are unchecked, as we found no measured one for a metal's passage through a known opening. Against related measurements, mostly on supported sheets or bulk crystals, r²SCAN+rVV10 missed two of our marks. Taking a top under the free atom's energy plus 0.3 eV as passable, it gave 4 of 5 reported outcomes (3 of them inferred with DFT's help), but not the only one that was blocked, Au at bilayer silica. For K on graphene it gave a binding 46% (0.46 eV) stronger, and a height just over 7% lower, than those on graphite, against marks of 25% and 7%. It met our marks on 6 bond lengths in graphene's holes (1.2% off on average; 4 are EXAFS fits of N-doped carbon powders) and on adatoms' sites and magnetism (5 of 6 right, but not Co's site).", "known_errors": "The search can miss a lower path or minimum. A second one, with other random starts and twice the effort, moved 5 of 58 random cases' barriers by over 0.1 eV: one down by 0.4 eV (53%), and four up by 8 to 14%. Another learned potential led DFT to a barrier over 0.1 eV lower in 2 of 27 (by 4 to 5%), and to such a deeper minimum in 1 of 28 (by 7% of its binding). Cells about twice as large moved 10 barriers by 0.05 eV on average (1.5% of their mean, but 45% of the smallest), and their binding energies by up to 7%, though the cases that depend most on the k-mesh weren't among them. In 4 cases VASP, on the same structures, differed by up to 0.02 eV in the barrier (at most 8%) and up to 0.13 eV in the binding energy (29% of that one).", "definitions": "A minimum counts if the guest has pulled none of the sheet's atoms from its place, or else only where no other was found. A landing is the lowest such one that an atom dropped from that side relaxed into, which can lie within the sheet, or at which the proposed paths stopped at over 0.5 Å from the middle on that side, if the way from there has the same top. A barrier is the path's top over that landing, so it leaves out the energy to get away again afterwards. The binding energy is the free atom's and the empty sheet's, less that of the deepest minimum that counts, which needn't lie on the path. A height is over the sheet's middle plane, as that lies about the atom. The solid metal is bcc Na.", "doubts": ["Some of these results are doubtful; see the notes after them."], "empty_sheet": {"cell": "C72", "unstrained_lattice_constant_A": 2.455, "faces_are_alike": true, "widest_straight_channel_radius_to_the_nuclei_A": 1.45, "buckling_A": 0.0, "cell_moment_muB": {"r²SCAN+rVV10": 0.0, "HSE06+rVV10": 0.0, "rev-vdW-DF2": 0.0, "RPBE": 0.0}, "work_function_of_the_upper_face_eV": 4.44}, "free_atom_moment_muB": {"r²SCAN+rVV10": 1.0, "HSE06+rVV10": 1.0, "rev-vdW-DF2": 1.0, "RPBE": 1.0}, "energies": {"barrier_from_above_eV": {"r²SCAN+rVV10": 13.2, "HSE06+rVV10": 13.66, "rev-vdW-DF2": 12.81, "RPBE": 12.72}, "binding_energy_eV": {"r²SCAN+rVV10": 1.13, "HSE06+rVV10": 1.0, "rev-vdW-DF2": 0.91, "RPBE": 0.64}, "top_over_the_free_atom_eV": {"r²SCAN+rVV10": 12.07, "HSE06+rVV10": 12.66, "rev-vdW-DF2": 11.9, "RPBE": 12.08}, "deepest_minimum_over_the_solid_metal_eV": {"r²SCAN+rVV10": 0.0}, "top_over_the_solid_metal_eV": {"r²SCAN+rVV10": 13.2}}, "agreement": {"barrier_from_above": "The 4 functionals span 0.94 eV (7% of r²SCAN+rVV10's value), and agree on the sign.", "binding_energy": "The 4 functionals span 0.49 eV (43% of r²SCAN+rVV10's value), and agree on the sign.", "top_over_the_free_atom": "The 4 functionals span 0.76 eV (6% of r²SCAN+rVV10's value), and agree on the sign."}, "rates": {"about": "log₁₀ of the passages a second of an atom at the upper landing, by Arrhenius's law with an assumed, and not calculated, attempt frequency of 10¹³ per second. It leaves out getting away on the far side, and the atom's leaving by easier ways.", "at_100_C": {"r²SCAN+rVV10": -165.3, "HSE06+rVV10": -171.5, "rev-vdW-DF2": -160.0, "RPBE": -158.8, "spread_in_decades": 12.7}, "at_400_C": {"r²SCAN+rVV10": -85.8, "HSE06+rVV10": -89.3, "rev-vdW-DF2": -82.9, "RPBE": -82.2, "spread_in_decades": 7.0}}, "landing_from_above": {"height_A": 2.19, "nearest_neighbours_A": {"C": [2.63, 2.63, 2.63, 2.64, 2.64, 2.64]}, "guest_hirshfeld_moment_muB": 0.0, "guest_bader_charge_e": 0.93, "largest_move_of_a_sheet_atom_A": 0.02, "cell_moment_muB": {"r²SCAN+rVV10": 0.0, "HSE06+rVV10": 0.8, "rev-vdW-DF2": 0.0, "RPBE": 0.0}, "about_the_moments": "On so coarse a k-mesh a hybrid can give a sheet with little or no gap a false moment.", "work_function_of_the_upper_face_eV": 2.73}, "top_of_the_path": {"height_A": 0.15, "nearest_neighbours_A": {"C": [2.08, 2.08, 2.13, 2.17, 2.4, 2.43, 2.52, 2.59]}, "guest_hirshfeld_moment_muB": 0.05, "guest_bader_charge_e": 0.81, "sheet_bonds_opened": ["C–C from 1.45 to 3.47 Å", "C–C from 1.45 to 3.61 Å"], "largest_move_of_a_sheet_atom_A": 2.06, "cell_moment_muB": {"r²SCAN+rVV10": 1.0, "HSE06+rVV10": 1.0, "rev-vdW-DF2": 1.0, "RPBE": 1.0}, "work_function_of_the_upper_face_eV": 4.37, "energy_of_bending_the_sheet_alone_eV": 13.39}, "path": {"about": "From above to below, in r²SCAN+rVV10, without the finer mesh. Energies count from the landing from above, and the images' include the smearing's entropy.", "steps": [{"minimum_eV": 0.0, "height_A": 2.19, "nearest_neighbours_A": {"C": [2.63, 2.63, 2.63, 2.64, 2.64, 2.64]}}, {"hop": "climbed", "top_eV": 13.02, "images_height_A": [2.19, 2.04, 1.77, 0.15, -1.6, -1.86, -2.16, -2.31, -2.19], "images_eV": [0.0, 1.85, 10.39, 13.03, 10.34, 4.88, 0.34, 0.12, 0.0], "images_cell_moment_muB": [0.0, 0.0, 1.0, 1.0, 1.0, 0.0, 0.0, 0.0, 0.0]}, {"minimum_eV": 0.0, "height_A": -2.19, "nearest_neighbours_A": {"C": [2.63, 2.63, 2.63, 2.64, 2.64, 2.64]}}]}, "structures": {"about": "Cartesian positions in Å, from r²SCAN+rVV10, of the guest and of 24 of the sheet's atoms about its way.", "cell": [[15.023, 0.0, 0.0], [-7.512, 13.01, 0.0], [0.0, 0.0, 14.0]], "empty": ["C 0.00 1.45 0.00", "C 1.25 0.72 0.00", "C -1.25 3.61 0.00", "C 0.00 2.89 0.00", "C 2.50 -2.89 0.00", "C 1.25 -0.72 0.00", "C 2.50 -1.45 0.00", "C 2.50 1.45 0.00", "C 3.76 0.72 0.00", "C 1.25 3.61 0.00", "C 2.50 2.89 0.00", "C 3.76 -0.72 0.00", "C -3.76 0.72 0.00", "C -2.50 -2.89 0.00", "C -1.25 -3.61 0.00", "C -3.76 -0.72 0.00", "C -2.50 -1.45 0.00", "C -2.50 1.45 0.00", "C -1.25 0.72 0.00", "C -2.50 2.89 0.00", "C 0.00 -2.89 0.00", "C 1.25 -3.61 0.00", "C -1.25 -0.72 0.00", "C 0.00 -1.45 0.00"], "landing_from_above": ["Na 0.00 0.00 2.19", "C 0.00 1.45 -0.01", "C 1.26 0.73 -0.01", "C -1.25 3.62 0.00", "C 0.00 2.90 0.00", "C 2.51 -2.90 0.00", "C 1.26 -0.73 -0.01", "C 2.51 -1.45 0.00", "C 2.51 1.45 0.00", "C 3.76 0.72 0.00", "C 1.25 3.62 0.00", "C 2.51 2.90 0.00", "C 3.76 -0.72 0.00", "C -3.76 0.72 0.00", "C -2.51 -2.90 0.00", "C -1.25 -3.62 0.00", "C -3.76 -0.72 0.00", "C -2.51 -1.45 0.00", "C -2.51 1.45 0.00", "C -1.26 0.73 -0.01", "C -2.51 2.90 0.00", "C 0.00 -2.90 0.00", "C 1.25 -3.62 0.00", "C -1.26 -0.73 -0.01", "C 0.00 -1.45 -0.01"], "top_of_the_path": ["Na -0.42 0.57 0.42", "C -0.56 2.23 1.81", "C 1.40 0.65 -0.58", "C -1.32 3.73 0.37", "C -0.06 3.10 0.84", "C 2.54 -2.94 -0.27", "C 1.35 -0.78 -0.55", "C 2.56 -1.51 -0.33", "C 2.53 1.37 -0.18", "C 3.80 0.68 -0.15", "C 1.25 3.61 0.37", "C 2.48 2.84 0.11", "C 3.80 -0.77 -0.22", "C -3.75 0.73 0.37", "C -2.49 -2.97 -0.14", "C -1.23 -3.68 -0.23", "C -3.71 -0.72 0.11", "C -2.48 -1.51 -0.18", "C -2.67 1.62 0.86", "C -1.65 1.59 1.83", "C -2.57 3.01 0.37", "C 0.04 -2.98 -0.35", "C 1.29 -3.68 -0.28", "C -1.25 -1.03 -0.62", "C 0.05 -1.56 -0.57"]}, "notes_on_the_results": {"doubts": ["The finer k-mesh moved r²SCAN+rVV10's binding energy from 0.93 to 1.13 eV, so it probably depends on the cell's size too."]}, "run_times": ["relaxation with r²SCAN+rVV10 in our DFT code (2 atoms): 4 s on 8 vCPUs (AMD EPYC).", "starting structures, relaxed by the learned potential PET-MAD-S 1.6 (72 atoms): 87 s on 4 vCPUs (AMD EPYC).", "r²SCAN+rVV10 relaxations in our DFT code, with searches for lower electronic states, 6 runs (72 to 73 atoms): 59 to 418 s each on 16 vCPUs (AMD EPYC, Intel Xeon).", "a search for resting places and paths, by the learned potential PET-MAD-S 1.6 (73 atoms): 462 s on 8 vCPUs (Intel Xeon).", "r²SCAN+rVV10 climbing elastic band in our DFT code, with a search for lower electronic states at its top, 2 runs (73 atoms): 466 to 3,490 s each on 16 vCPUs (AMD EPYC).", "single points in our DFT code, with searches for lower electronic states, by r²SCAN+rVV10, rev-vdW-DF2, RPBE, 4 runs (1 to 73 atoms): 38 to 521 s each on 16 vCPUs (AMD EPYC).", "HSE06+rVV10 single point in our DFT code, started from r²SCAN+rVV10's, with searches for lower electronic states, 2 runs (73 atoms): 23 to 40 s each on one H100.", "single points in our DFT code, with searches for lower electronic states, by r²SCAN+rVV10 (72 atoms): 104 s on 16 vCPUs (AMD EPYC).", "HSE06+rVV10 single point in our DFT code, started from r²SCAN+rVV10's, with searches for lower electronic states, 2 runs (1 to 72 atoms): 14 to 19 s each on one H200.", "r²SCAN+rVV10 relaxation of the solid metal in our DFT code (1 atoms): 13 s on 8 vCPUs (AMD EPYC)."]}